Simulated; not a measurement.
{"formula": "YbFeO3", "space_group": "Pnma", "property": "the electronic and static permittivities, Born charges and optical vibrations at Γ", "method": {"name": "the dielectric response, starting from the crystal as relaxed in HSE06+D3", "program": "our DFT code", "run_in": "HSE06+D3", "as_run": ["Our DFT code calculated the response to a field and the vibrations at Γ by perturbation theory in HSE06+D3, for the relaxed crystal, in its magnetic order and averaged over that order's domains. The force constants come from a coarser k-mesh than usual, on which soft polar vibrations come out too soft."], "by_quantity": ["birefringence: HSE06+D3, of the electrons alone, at long wavelengths; in size", "refractive index: HSE06+D3, of the electrons alone, at long wavelengths"], "in_general": "Perturbation theory gives the electronic permittivity and, except in most magnets, the Born charges. Where it can't take the ground state's functional, another stands in. Harmonic vibrations give the ions' part. Against measurements, r²SCAN's electronic permittivity was typically 5% off (HSE06's 2%), at worst 31% high or 66% low, and the top frequency 3%. Across 120 crystals, r²SCAN's static permittivity was typically 4% off below 20, and 21% above. Our DFT code gives the electrons' response and force constants. A repeat uses VASP. Our own scripts take slopes where runs give only forces or Berry phases, impose symmetry and sum rules, find the modes, and apply Gonze and Lee's formulas."}, "notes": ["Our DFT code calculated the response to a field and the vibrations at Γ by perturbation theory in HSE06+D3, for the relaxed crystal, in its magnetic order and averaged over that order's domains. The force constants come from a coarser k-mesh than usual, on which soft polar vibrations come out too soft."], "values": {"electronic_permittivity": 5.05, "static_permittivity": 26.0, "refractive_index": 2.248, "birefringence": 0.042, "lowest_optical_vibration_at_Γ_in_cm⁻¹": 55, "highest_vibration_at_Γ_without_the_longitudinal_shift_in_cm⁻¹": 685, "highest_vibration_at_Γ_with_the_longitudinal_shift_in_cm⁻¹": 685}, "structure": {"cell": {"a": 5.524, "b": 7.516, "c": 5.191}, "sites": [["Yb", "4c", 0.0708, 0.25, 0.4783], ["Fe", "4a", 0, 0, 0], ["O", "4c", 0.4554, 0.25, 0.6194], ["O", "8d", 0.1943, 0.5612, 0.6906]], "relaxed_in": "HSE06+D3", "starting_structure": "a measured one from the Crystallography Open Database"}, "notes_on_the_results": {"notes": ["Electronic permittivity ε∞, with the ions held: 5.17 along a, 4.98 along b and 5.02 along c, with a mean of 5.05. Well below the gap and above the vibrations, the mean gives a refractive index of 2.248, and the birefringence is 0.042.", "Born charges in e, as means over directions: Yb +3.80, Fe +4.01, O1 −2.62 (principal values −3.21, −2.74 and −1.91), O2 −2.60 (principal values −3.31, −2.33 and −2.16).", "Static permittivity, with the ions free and the cell held: 21.5 along a, 33.8 along b and 22.6 along c, with a mean of 26.0. Of the 20.9 that the ions add to the mean, 5.90 comes from the vibration at 133 cm⁻¹ (kinetic energy 60% O, 26% Yb and 14% Fe), 2.71 from that at 330 cm⁻¹ (53% Fe and 46% O) and 2.37 from that at 262 cm⁻¹ (69% Fe and 29% O). The polar vibrations' mean frequency, weighted by what each adds and taken over inverse squares, is 197 cm⁻¹.", "Optical vibrations at Γ, without the longitudinal shift, run from 55 to 685 cm⁻¹, and number 57. The lowest one's kinetic energy is 77% Yb and 16% O, and the highest one's 100% O. With the field that a long polar wave brings, the polar vibrations reach 681 cm⁻¹ at most, so the highest frequency is still the 685 of one that isn't polar."]}, "run_times": {"this_calculation": ["Our DFT code, HSE06+D3 DFPT Γ-point phonons with their ground state (20 atoms, 24 k-points, spin-polarised): 5.1 h on 32 vCPUs (Intel Xeon).", "Our DFT code, HSE06 single point (20 atoms, 36 k-points, spin-polarised): 32 min on 16 vCPUs (Intel Xeon).", "Our DFT code, HSE06 DFPT permittivity and Born charges with their ground state (20 atoms, 36 k-points, spin-polarised): 67 min on 32 vCPUs (Intel Xeon).", "Together these used 207 vCPU-hours."]}}